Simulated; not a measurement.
{"formula": "Y2CuAu", "space_group": "Amm2", "property": "Bader charges", "method": {"name": "r²SCAN, with Bader's analysis of the density", "program": "our DFT code", "known_error": "In our tests on over 100 crystals, our DFT code's and VASP's mean charges of an element differed by 0.01 e in the median, and by about 0.3 e at most, in perchlorates, where our DFT code's match a calculation with all the electrons."}, "notes": ["A Bader charge is not an oxidation state: in a salt it's usually smaller, and in an alloy it also counts how the atoms share the space.", "Our own script averages the atoms' charges, and gives any maximum of the density on a bond between two like atoms of a non-metal or metalloid to those atoms.", "Electrons between the atoms, as in an electride, count as an atom's unless the density has a maximum there.", "The values leave out spin–orbit coupling."], "structure": {"cell": {"a": 4.548, "b": 3.759, "c": 10.668}, "sites": [["Y", "2a", 0, 0, 0], ["Y", "2b", 0.5, 0, 0.2778], ["Cu", "2a", 0, 0, 0.7179], ["Au", "2b", 0.5, 0, 0.5614]], "relaxed_in": "r²SCAN", "starting_structure": "a calculated one from the Alexandria database"}, "values": {"mean_charges_e": {"Y": 1.63, "Cu": -1.31, "Au": -1.94}, "mean_basin_volumes_Å3": {"Y": 17.0, "Cu": 25.4, "Au": 31.8}}, "ground_state": {"method": "r²SCAN", "program": "our DFT code", "energy_above_hull_meV_per_atom": 6, "magnetic_order": "none"}, "run_times": {"this_property": ["Our DFT code, r²SCAN single point with Bader charges (4 atoms, 2,352 k-points): 41 s on 4 vCPUs (AMD EPYC)."]}}